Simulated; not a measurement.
{"formula": "LaAg2Zn", "space_group": "Cmcm", "property": "plasma frequency and Fermi velocity", "method": {"name": "r²SCAN", "program": "The DFT code and BoltzTraP2 26.3.1", "known_error": "In our tests on 28 metals, its plasma frequencies missed the measured ones by 13% in the median and were mostly too high, most of all in the magnets Fe and FeSn, at 1.7 and 2.6 times the measured."}, "notes": ["BoltzTraP2 interpolated the bands from 3615 irreducible k-points. The sums over the Fermi surface are at 300 K, without spin–orbit coupling. The plasma frequency is Drude's, unscreened. All electrons are taken to have one mean free path λ, which isn't calculated. Correlations that make electrons heavier are left out."], "structure": {"cell": {"a": 4.008, "b": 19.862, "c": 4.512}, "sites": [["La", "4c", 0, 0.1063, 0.25], ["Ag", "4c", 0, 0.4612, 0.25], ["Ag", "4c", 0, 0.7443, 0.25], ["Zn", "4c", 0, 0.329, 0.25]], "relaxed_in": "r²SCAN", "starting_structure": "a calculated one from the Alexandria database"}, "values": {"plasma_frequency_eV": 4.37, "rms_fermi_velocity_1e5_m_per_s": 4.97, "resistivity_times_mean_free_path_1e-16_ohm_m2": 13.7, "lowest_plasma_frequency_eV": 4.31, "highest_plasma_frequency_eV": 4.4, "resistivity_times_mean_free_path_along_best_axis_1e-16_ohm_m2": 13.2, "resistivity_times_mean_free_path_along_worst_axis_1e-16_ohm_m2": 14.0}, "ground_state": {"method": "r²SCAN", "program": "dft", "energy_above_hull_meV_per_atom": 40, "magnetic_order": "none"}, "notes_on_the_results": {"notes": ["The plasma frequency is 4.40 eV along b, 4.39 along c and 4.31 along a, with a root mean square of 4.37. On their own k-mesh, these sums have 0.66 states per eV and atom at the Fermi level.", "The resistivity times λ is 13.2 × 10⁻¹⁶ Ω m² along c, 13.9 along b and 14.0 along a, with a harmonic mean of 13.7."]}, "run_times": {"this_property": ["r²SCAN single point with band energies (8 atoms, 240 k-points, bands at 81 k-points): 23 s on 4 vCPUs (Intel Xeon).", "r²SCAN single point with band energies, 11 runs (8 atoms, 240 k-points): from 12 s (bands at 224 k-points) to 27 s (bands at 1,205 k-points) on 16 vCPUs (AMD EPYC), summing to 3.5 min.", "BoltzTraP2, band interpolation and Boltzmann transport, 4 runs (8 atoms, 8 bands): from 5 s (81 irreducible k-points) to 13 s (1,347 irreducible k-points) on 4 vCPUs (Intel Xeon), summing to 29 s.", "BoltzTraP2, band interpolation and Boltzmann transport (8 atoms, 8 bands, 3,615 irreducible k-points): 35 s on 32 vCPUs (AMD EPYC).", "Together these used 77 vCPU-minutes."]}}